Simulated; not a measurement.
{"formula": "Mn2Sb2O7", "space_group": "P3_121", "property": "magnetic ground state among collinear orders", "method": {"name": "r²SCAN+U (U = 1.7 eV on Mn)", "program": "dft", "known_error": "On oxides and halides with a U in our tests, it told rightly whether a magnet has a net moment or is an antiferromagnet in 158 of 184, missed measured ordered moments by 0.3 μB on average, and gave an order to 10 of 11 that really have none. Its competing phases and elements may have used any of our builds. Put on one zero, their energies agreed within 0.13 meV per atom in nine of ten, but about one magnetic run in fifty ended in another state."}, "notes": ["The moments are spins alone, and a site's is that within a sphere whose radius is about 0.4 of its atom's shortest bond.", "A label such as Mn1 counts that element's sites, in the structure's order.", "The values with spin–orbit coupling rest on a further run, with no atom moved and the spins started along c. All the others leave it out.", "In our tests on oxides of divalent Mn or Ni, the gap in r²SCAN with a U was mostly too narrow, by up to 1.8 eV."], "caution": "Some of these results are doubtful; see the notes after them.", "values": {"magnetic_order": "ferrimagnetic", "kind_of_order_is_decided_in_this_method": false, "net_moment_μB_per_formula_unit": 0.0, "site_moments_μB": {"Mn1": 4.32, "Mn2": -4.01, "Mn3": [4.27, -4.27], "O7": -0.02}, "with_spin_orbit": {"sizes_of_spin_moments_μB": {"Mn": {"from": 4.01, "to": 4.32}}}, "without_it_on_the_same_k_points": {"sizes_of_spin_moments_μB": {"Mn": {"from": 4.01, "to": 4.32}}}, "list_of_orders": [{"order": "spins opposed in 2/3 of the Mn2–Mn3 pairs at 3.43 Å, none of the Mn3–Mn3 pairs at 5.89 Å and none of the Mn1–Mn1 pairs at 6.02 Å", "energy_meV_per_magnetic_atom": -7.3}, {"order": "the ground state's order (spins opposed in half of the Mn2–Mn3 pairs at 3.43 Å, all of the Mn3–Mn3 pairs at 5.89 Å and none of the Mn1–Mn1 pairs at 6.02 Å)", "energy_meV_per_magnetic_atom": -6.7}, {"order": "spins opposed in half of the Mn2–Mn3 pairs at 3.43 Å, 1/3 of the Mn3–Mn3 pairs at 5.89 Å and none of the Mn1–Mn1 pairs at 6.02 Å", "energy_meV_per_magnetic_atom": -6.6}, {"order": "spins opposed in all of the Mn2–Mn3 pairs at 3.43 Å, none of the Mn3–Mn3 pairs at 5.89 Å and none of the Mn1–Mn1 pairs at 6.02 Å", "energy_meV_per_magnetic_atom": -5.9}, {"order": "parallel spins", "energy_meV_per_magnetic_atom": 0}]}, "structure": {"cell": {"a": 7.237, "c": 17.362}, "sites": [["Mn", "3a", 0.132, 0, "1/3"], ["Mn", "3b", 0.1816, 0, "5/6"], ["Mn", "6c", 0.1244, 0.4873, 0.3302], ["Sb", "3a", 0.6874, 0, "1/3"], ["Sb", "3b", 0.6664, 0, "5/6"], ["Sb", "6c", 0.1635, 0.5002, 0.8293], ["O", "6c", 0.031, 0.2286, 0.5298], ["O", "6c", 0.0373, 0.1848, 0.0545], ["O", "6c", 0.0558, 0.6126, 0.4645], ["O", "6c", 0.0589, 0.6896, 0.0535], ["O", "6c", 0.1529, 0.5605, 0.72], ["O", "6c", 0.1751, 0.435, 0.9374], ["O", "6c", 0.1974, 0.5544, 0.1905]], "relaxed_in": "r²SCAN+U (U = 1.7 eV on Mn)", "starting_structure": "a measured one from the Crystallography Open Database"}, "ground_state": {"method": "r²SCAN+U", "program": "dft", "energy_above_hull_meV_per_atom": 21}, "notes_on_the_results": {"notes": ["By their coarse meshes of k-points, the list's energies can be several meV off.", "The magnetic order is undecided, since the lowest states are too close to rank with confidence. One of them has a net moment of 5.0 μB per formula unit, and the values are for another. Spins are opposed in half of the Mn2–Mn3 pairs at 3.43 Å and in all of the Mn1–Mn2 pairs at 3.50 Å.", "No state is clearly lower than this one, of those found from 55 collinear starts. The list's distances and energies, per Mn, are from rougher runs with fewer k-points, on the structure relaxed from parallel spins. With the full k-points, and relaxed only where that promised a gain, this state lies 6.7 meV per Mn below parallel spins. Relaxing this order promised next to no gain, so its structure is the one to which the parallel start relaxed. The gap depends on the order: in r²SCAN+U and on the same k-points, another state, with a net moment of 5.0 μB per formula unit, has a gap that is 0.08 eV narrower. The list leaves out further states, from −5.7 up."]}}